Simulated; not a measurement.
{"material": "4 layers of WS₂, stacked as AbA CaC AcA CbC", "series": ["4 layers of WS₂: the stacking changes"], "method": "Plane-wave PAW DFT in VASP, with static nuclei and a dipole correction, for a free-standing stack. It's relaxed in r²SCAN+rVV10 at 380 eV and 12×12 k-points, and again in each of rev-vdW-DF2, optB86b-vdW and LDA, on that method's own lattice. The lattice is the lone layer's. HSE06-D3(BJ) gives single points on the r²SCAN+rVV10 structures, at 350 eV and 6×6 k-points. Levels are generalised Kohn–Sham ones, on the mesh and the lines of symmetry, or for HSE06 on its mesh and at the main method's edges and valleys. Spin–orbit coupling is left out unless it's named, and starts with spin were tried in r²SCAN+rVV10. Each layer's type of structure is assumed, and it may never have been made in that form. The stacking is chosen, and keeps its threefold symmetry. It needn't be the lowest. The FFT grids are set by hand, so that compared runs share them, and VASP warns wherever one is under its accurate size.", "definitions": "A stacking's letters are its planes' sites from the bottom, with capitals for the anions and a space between layers. Two layers are parallel if the sites run the same way from the first plane of each to its second. The binding energy is against the layers alone on the same lattice, per area of one interface, and a spacing is between the facing planes of atoms. The potential's step is the electrostatic potential in the vacuum above less that below, and so is positive where the dipole points up. An electron's vacuum level is that much higher below than above. The polarisation is the dipole per area, which is ε₀ times the step. The moved electrons are those that cross the middle of a gap as the layers are put together.", "known_errors": ["Against measurements, r²SCAN+rVV10's mean absolute error, as a share of their mean, is 16% for the steps of BN's and four dichalcogenides' parallel stacks of 2 to 6 layers (chiefly Wang et al., arXiv:2108.07659, and Cao et al., arXiv:2407.20303; 14 values, mostly too low; 18% in changes between like cases, with 13 of 16 the right way; mark met); 0.3% for hexagonal layers' lattice constants, against their bulk crystals' (11 values, mostly too high; 2.2% in changes between like cases, with 53 of 53 the right way; mark met); 1.6% for the distances between layers' middles, against their bulk crystals' (13 values, mostly too high; 3.4% in changes between like cases, with 67 of 67 the right way; mark met). The marks are our own, and were set beforehand.", "r²SCAN+rVV10's steps are 10% off measured ones in bilayers and 20% in thicker stacks, for BN and dichalcogenides. It puts MoS₂'s above those of WS₂, MoSe₂ and WSe₂, where the one study of all four puts it lowest.", "The LDA has no long-range dispersion. Its binding energies in an early sample of bilayers differ from r²SCAN+rVV10's by 34% (144 cases, mostly below, and 50% at worst).", "Band edges and gaps weren't checked against measurements. These methods' gaps, HSE06's included, are usually under a free layer's quasiparticle gap."], "layers": [{"layer": "WS₂", "structure": "trigonal prismatic (H)", "r²SCAN+rVV10": {"own_lattice_constant_A": 3.173, "strain_percent": 0.0, "size_of_its_own_step_V": 0.0}}], "each_layer_against_the_one_below": ["parallel", "antiparallel", "parallel"], "lattice_constant_A": {"r²SCAN+rVV10": 3.173, "rev-vdW-DF2": 3.17, "optB86b-vdW": 3.168, "LDA": 3.131}, "binding_energy_meV_per_A2": {"r²SCAN+rVV10": 22.34, "LDA": 12.28}, "spacings_from_the_bottom_A": {"r²SCAN+rVV10": [3.13, 3.129, 3.13], "rev-vdW-DF2": [3.052, 3.055, 3.052], "optB86b-vdW": [3.067, 3.073, 3.067], "LDA": [2.939, 2.948, 2.939]}, "potential's_step_mV": {"r²SCAN+rVV10": 0.0, "rev-vdW-DF2": 0.0, "optB86b-vdW": 0.0, "LDA": 0.0, "HSE06-D3(BJ)": 0.0}, "methods_agree_on_its_sign": "too small to tell", "polarisation_pC_per_m": {"r²SCAN+rVV10": 0.0, "rev-vdW-DF2": 0.0, "optB86b-vdW": 0.0, "LDA": 0.0, "HSE06-D3(BJ)": 0.0}, "rise_of_the_mean_potential_at_the_atoms_from_each_layer_to_the_next_mV": {"r²SCAN+rVV10": [60.3, 0.0, -60.3], "rev-vdW-DF2": [68.3, 0.0, -68.3], "rev-vdW-DF2 with spin–orbit coupling": [67.7, 0.0, -67.7], "optB86b-vdW": [63.8, 0.0, -63.8], "LDA": [90.1, 0.0, -90.1], "HSE06": [54.0, 0.0, -54.1]}, "electrons_moved_up_across_each_gap_1e12_per_cm2": {"r²SCAN+rVV10": [-1.7, 0.0, 1.7]}, "gap_eV": {"r²SCAN+rVV10": 1.293, "rev-vdW-DF2": 1.117, "rev-vdW-DF2 with spin–orbit coupling": 1.047, "optB86b-vdW": 1.148, "LDA": 0.996, "HSE06": 1.744}, "valence_and_conduction_edges_against_the_vacuum_above_eV": {"r²SCAN+rVV10": [-5.396, -4.102], "rev-vdW-DF2": [-5.436, -4.319], "rev-vdW-DF2 with spin–orbit coupling": [-5.429, -4.382], "optB86b-vdW": [-5.402, -4.255], "LDA": [-5.372, -4.376], "HSE06": [-5.596, -3.851]}, "their_places": {"r²SCAN+rVV10": ["Γ, with 12%, 38%, 38% and 12% on the layers from the bottom", "0.53 of the way from Γ to K, with 10%, 40%, 40% and 10% on the layers from the bottom"], "rev-vdW-DF2 with spin–orbit coupling": ["Γ, with 12%, 38%, 38% and 12% on the layers from the bottom", "0.53 of the way from Γ to K, with 12%, 38%, 38% and 12% on the layers from the bottom"], "HSE06": ["Γ, with 12%, 38%, 38% and 12% on the layers from the bottom", "K, with 0%, 50%, 50% and 0% on the layers from the bottom"]}, "r²SCAN+rVV10_structure": {"cell_A": [[2.7482, -1.5867, 0.0], [2.7482, 1.5867, 0.0], [0.0, 0.0, 37.0]], "fractional_positions": {"S": "0.0000 0.0000 0.2040; 0.0000 0.0000 0.2885; 0.6667 0.6667 0.3731; 0.6667 0.6667 0.4577; 0.0000 0.0000 0.5423; 0.0000 0.0000 0.6269; 0.6667 0.6667 0.7115; 0.6667 0.6667 0.7960", "W": "0.3333 0.3333 0.2463; 0.0000 0.0000 0.4154; 0.6667 0.6667 0.5846; 0.3333 0.3333 0.7537"}}, "run_times": ["r²SCAN+rVV10 relaxation in VASP, 3 runs (3 atoms): 62 to 145 s each on 8 vCPUs (AMD EPYC).", "r²SCAN+rVV10 relaxation in VASP (12 atoms): 580 s on 16 vCPUs (AMD EPYC).", "r²SCAN+rVV10 single point and bands in VASP (12 atoms): 239 s on 32 vCPUs (AMD EPYC).", "rev-vdW-DF2 relaxation in VASP, 3 runs (3 to 12 atoms): 58 to 204 s each on 8 vCPUs (AMD EPYC).", "rev-vdW-DF2 single point and bands in VASP (12 atoms): 169 s on 16 vCPUs (AMD EPYC).", "rev-vdW-DF2 single point and bands with spin–orbit coupling in VASP (12 atoms): 704 s on 32 vCPUs (AMD EPYC).", "optB86b-vdW relaxation in VASP, 3 runs (3 to 12 atoms): 50 to 399 s each on 8 vCPUs (AMD EPYC).", "optB86b-vdW single point and bands in VASP (12 atoms): 261 s on 16 vCPUs (AMD EPYC).", "LDA relaxation in VASP, 3 runs (3 to 12 atoms): 27 to 342 s each on 8 vCPUs (AMD EPYC).", "LDA single point and bands in VASP (12 atoms): 146 s on 16 vCPUs (AMD EPYC).", "r²SCAN+rVV10 single points with spin in VASP (12 atoms): 1,151 s on 16 vCPUs (AMD EPYC).", "r²SCAN+rVV10 single points of the layers, together and alone, in VASP (12 atoms): 491 s on 16 vCPUs (AMD EPYC).", "HSE06-D3(BJ) single point in VASP (12 atoms): 1,239 s on 32 vCPUs (Intel Xeon)."]}